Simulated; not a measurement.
{"formula": "La3PtN", "space_group": "Pnma", "property": "electric field gradients and quadrupole couplings", "method": {"name": "r²SCAN", "program": "dft", "known_error": "In our tests on 74 crystals, 83 quadrupole couplings of various elements lay typically 10% from the measured ones, and within 25% four times in five, though small ones can be far off."}, "notes": ["The gradients are for atoms at rest. Vzz is the tensor's principal value of largest size. A coupling is the size of eQVzz/h, for the isotope's tabulated quadrupole moment Q (Stone, IAEA, INDC(NDS)-0833, 2021). A site's number counts its element's sites in the structure's order.", "Spin–orbit coupling is left out, which can move the gradients at and beside Pt. In our tests it moved some heavy elements' by next to nothing, and Bi's in Bi₂Se₃ by over half."], "caution": "Some of these results are doubtful; see the notes after them.", "structure": {"cell": {"a": 7.208, "b": 9.974, "c": 6.887}, "sites": [["La", "4c", 0.0371, 0.25, 0.0991], ["La", "8d", 0.1929, 0.0521, 0.6931], ["Pt", "4c", 0.4272, 0.25, 0.9686], ["N", "4a", 0, 0, 0]], "relaxed_in": "r²SCAN", "starting_structure": "a guess, made by putting other elements into another crystal's structure, and relaxing or resizing it with learned potentials"}, "values": {"sites": {"La1": {"Vzz_1e21_V_per_m2": -21.3, "asymmetry": 0.72, "isotope": "139La", "quadrupole_coupling_size_MHz": 106, "highest_NQR_line_MHz": 21.4}, "La2": {"Vzz_1e21_V_per_m2": -22.1, "asymmetry": 0.47, "isotope": "139La", "quadrupole_coupling_size_MHz": 110, "highest_NQR_line_MHz": 23.0}, "Pt": {"Vzz_1e21_V_per_m2": null}, "N": {"Vzz_1e21_V_per_m2": -0.26, "asymmetry": 0.75, "Vzz_axis": "at 29° to its shortest bond (to La)", "isotope": "14N", "quadrupole_coupling_size_MHz": 0.128, "highest_NQR_line_MHz": 0.12}}}, "ground_state": {"method": "r²SCAN", "program": "dft", "energy_above_hull_meV_per_atom": 0, "magnetic_order": "none"}, "notes_on_the_results": {"notes": ["In 10²¹ V/m², Vzz comes out as +19.8 (asymmetry 0.25) at Pt. That isn't given as a value, since it's what is left of large parts that cancel, on which our codes have disagreed.", "By Löwdin's projections, N's p orbital along the axis of Vzz holds 1.38 electrons, and the two across it 1.37 each on average. These counts move charge from anions to cations, so they compare only between sites with like neighbours, and to about 0.03 electron. In our tests an imbalance of under 0.2 electron followed the gradient poorly.", "At La1 and La2, a coarser mesh of k-points may change the gradient by up to a quarter, or by 0.04 × 10²¹ V/m² where it is small."]}, "run_times": {"this_property": ["r²SCAN single point with electric field gradients, 2 runs (20 atoms): 18 s (200 k-points) and 50 s (392 k-points) on 16 vCPUs (AMD EPYC).", "r²SCAN single point (20 atoms, 200 k-points): 38 s on 16 vCPUs (AMD EPYC).", "Together these used 28 vCPU-minutes."]}}